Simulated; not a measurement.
{"formula": "Ta4AlC3", "space_group": "P6_3/mmc", "property": "relaxed structure and ground state", "method": {"name": "AM05", "program": "VASP 6.6.1", "in_general": "The crystal is relaxed with density functional theory in VASP, a plane-wave PAW code, using AM05, a GGA functional, with spin. DFT starts from a learned potential's guess (PET-MAD or PET-OMat) where that lies near the starting structure, and from the starting structure too where the guess goes far. A few collinear magnetic orders are tried wherever a moment survives, and the relaxation keeps the starting symmetry unless such an order lowers it. All this is at 0 K, for perfectly ordered crystals, without zero-point energy, spin–orbit coupling, a Hubbard U or long-range dispersion forces. VASP gives the energies, forces and stresses, and our own optimiser moves the atoms and the cell, with the stress corrected for the finite cutoff.", "caveats": ["Two forms have this group. This is α, of the Ti₄AlN₃ type, and β is calculated apart."]}, "structure": {"cell": {"a": 3.103, "c": 24.088}, "sites": [["Ta", "4e", 0, 0, 0.1571], ["Ta", "4f", "1/3", "2/3", 0.055], ["Al", "2c", "1/3", "2/3", 0.25], ["C", "2a", 0, 0, 0], ["C", "4f", "1/3", "2/3", 0.6079]], "relaxed_in": "AM05", "starting_structure": "a measured one from the Crystallography Open Database", "before_relaxation": {"space_group": "P6_3/mmc", "cell": {"a": 3.112, "c": 24.111}, "sites": [["Ta", "4e", 0, 0, 0.158], ["Ta", "4f", "1/3", "2/3", 0.0548], ["Al", "2c", "1/3", "2/3", 0.25], ["C", "2a", 0, 0, 0], ["C", "4f", "1/3", "2/3", 0.6079]]}}, "values": {"volume_Å3_per_atom": 12.56, "density_g_per_cm3": 13.01, "band_gap_eV": 0.0, "magnetic_order": "none"}, "measured": ["Measured at an unlisted temperature: a = 3.112 Å and c = 24.111 Å (Etzkorn et al., Inorganic Chemistry, 2007; COD 4307746). The relaxed volume is 0.7% smaller. In the measured cell, the relaxed fractional coordinates put every atom within 0.03 Å of its measured place."], "notes_on_the_results": {"notes": ["Relaxed Ta₄AlC₃: space group P6_3/mmc, 16 atoms in the primitive cell, 12.56 Å³ per atom, 13.01 g/cm³", "Neighbours: Ta1 has 3 C at 2.15 Å, 3 Al at 2.87 Å and 9 Ta (3 at 3.04 and 6 at 3.10 Å). Ta2 has 6 C (3 at 2.20 and 3 at 2.23 Å) and 12 Ta (3 at 3.04, 6 at 3.10 and 3 at 3.20 Å) [TaC₆ octahedron]. Al has 6 Ta at 2.87 Å and 6 Al at 3.10 Å [anticuboctahedron]. C1 has 6 Ta at 2.23 Å. C2 has 6 Ta (3 at 2.15 and 3 at 2.20 Å).", "Elemental C couldn't be calculated in AM05, so there is no formation energy.", "Magnetism: no moments. No lower state came from starting with parallel spins.", "Band gap (AM05): none, so it is a metal. The density of states at the Fermi level, averaged over about 0.1 eV, is 0.34 per eV per atom."]}, "run_times": {"this_calculation": ["VASP, AM05 single point, 4 runs (16 atoms): from 25 s (36 k-points, spin-polarised, light settings) to 15 min (200 k-points, spin-polarised, light settings) on 32 vCPUs, summing to 19 min.", "The learned potential PET-OMat, finite-difference Hessian to precondition DFT's relaxation (16 atoms): 14 s on 4 vCPUs (Intel Xeon).", "VASP, AM05 relaxation (16 atoms, 200 k-points, 4 steps): 15 min on 32 vCPUs (AMD EPYC).", "VASP, AM05 single point with band energies (16 atoms, 338 k-points, bands at 90 k-points): 4.8 min on 32 vCPUs (AMD EPYC).", "Together these used 21 vCPU-hours."]}}